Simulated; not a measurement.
{"formula": "SrMoSiO5", "space_group": "C2/c", "property": "refractive index and optical absorption", "method": {"name": "r²SCAN+U by independent particles, moved to HSE06's gap, without excitons, local fields, phonons or spin–orbit coupling", "program": "dft", "known_error": "We have no test on magnets, and in our tests on 54 other crystals with direct gaps over 1.2 eV, it missed the refractive index measured below the gap by 3% on average."}, "notes": ["Those differ slightly, which adds to the error of any difference between the runs, and can by itself fail a check.", "In a magnet one shift for all transitions is crude, and those within an ion's own shell, which colour many such crystals, are missing.", "The onsets share the error of HSE06's gap. In our one test on a magnet of a 4d or 5d metal HSE06's gap was about 2 eV wider than the measured one, and in 44 magnetic insulators of 3d metals it missed by 0.7 eV on average.", "The remaining notes are on the crystal's structure and ground state.", "The gap in r²SCAN+U may be too narrow, but a U on Mo or W can also open a gap in a crystal that is really a metal.", "r²SCAN+U can choose the wrong magnetic order, or give one to a crystal that really has none."], "caution": "Some of these results are doubtful; see the notes after them.", "values": {"refractive_index_at_long_wavelengths": 2.36, "electronic_permittivity": 5.99, "refractive_index_at_589_nm": 1.53, "refractive_index_at_589_nm_by_polarisation": {"along c": 0.68, "along b": 1.95, "perpendicular to the bc plane": 1.95}, "birefringence_at_long_wavelengths": 1.367, "birefringence_at_589_nm": 1.271, "abbe_number": null, "onset_of_direct_absorption_at_1_per_μm_eV": 1.3, "onset_above_band_gap_eV": 0.02, "onset_of_direct_absorption_at_10_per_μm_eV": 1.3, "direct_absorption_at_589_nm_per_μm": 11, "efficiency_of_an_ideal_solar_cell_0.5_μm_thick_by_direct_absorption_percent": 30.8}, "structure": {"cell": {"a": 6.795, "b": 9.088, "c": 7.295, "beta": 114.25}, "sites": [["Sr", "4e", 0, 0.3338, 0.25], ["Mo", "4a", 0, 0, 0], ["Si", "4e", 0, 0.6852, 0.25], ["O", "4e", 0, 0.0629, 0.25], ["O", "8f", 0.0975, 0.2145, 0.6197], ["O", "8f", 0.1838, 0.4258, 0.9045]], "relaxed_in": "r²SCAN+U (U = 2.7 eV on Mo)", "starting_structure": "a calculated one from the Alexandria database"}, "ground_state": {"method": "r²SCAN+U", "program": "dft", "energy_above_hull_meV_per_atom": 2, "magnetic_order": "antiferromagnetic"}, "notes_on_the_results": {"notes": ["Every transition is moved up by 0.23 eV, which makes the least direct gap 1.30 eV, as in HSE06. The band gap in HSE06 is 1.28 eV, and without phonons nothing is absorbed between the two.", "The transition across r²SCAN+U's least direct gap is allowed: its Kane energy 2|p|²/m is 1.40 eV, as a mean over polarisations.", "Some polarisation reaches 1 per μm at 1.30 eV, but from 3.12 to 3.61 eV none does, and only at 3.65 eV do they all. The first polarisation lies along c and the last at 53° from a, 61° apart. In between, the strongest absorption falls back to 0.36 per μm, at 3.35 eV.", "Up to 8 eV, the mean ε₂, smoothed, has peaks of 13 at 1.4 eV, 1.1 at 4.3 eV and 2.5 at 5.9 eV.", "Light of 589 nm lies above the direct gap, so the index there is the real part of a complex one, which we haven't tested and which can change fast with the wavelength. The mean index doesn't rise from 656 nm to 486, where it is 1.54 and 1.53, so it has no Abbe number.", "The mean indices, the absorption, its onsets and the efficiency are from n and k averaged over the three principal polarisations, whose permittivities are the eigenvalues of the complex tensor. The electronic permittivity is the mean of those eigenvalues in the static limit, and so needn't be the mean index squared. At 589 nm the three polarisations have indices of 0.68, 1.95 and 1.95, and coefficients 4πk/λ of 33, 0.40 and 0.08 per μm. The onsets that are given for single polarisations are for linear ones, which needn't be these. Where the polarisations differ much, a real film or powder can be far from their mean, depending on its grains' size and orientation. Strong transitions at lower photon energies push at least one polarisation's ε₁ near or below zero there. Local fields and those transitions' lifetimes would move and weaken that resonance, so the values at this wavelength are only rough.", "Sunlight (AM1.5G) offers 36.4 mA/cm² above the band gap of 1.28 eV, of which a film 500 nm thick on a mirror, with no reflection at its front, absorbs 34.2. With only the radiative loss of a perfect absorber with that gap, a film's efficiency would be 30.8%.", "HSE06 can hold up moments and open a false gap in a compound of a 4d or 5d metal that is really a metal, as many ruthenates and molybdates are."]}, "run_times": {"this_property": ["HSE06 single point with band energies (32 atoms, 3×3×3 k-mesh, bands at 11 k-points, spin-polarised): 2.0 min on 16 vCPUs (AMD EPYC).", "PBEsol+U single point, 2 runs (32 atoms, 8 k-points, spin-polarised): 11 to 13 s each on 4 vCPUs (AMD EPYC).", "PBEsol+U search for the lowest filling of the orbitals (32 atoms, 8 k-points, spin-polarised, light settings): 1.7 min on 4 vCPUs (AMD EPYC).", "HSE06 single point with band energies (32 atoms, 3×3×3 k-mesh, bands at 11 k-points, spin-polarised): 13 min on 16 vCPUs (AMD EPYC).", "r²SCAN+U single point with independent-particle optics, 2 runs (32 atoms, 96 k-points, spin-polarised): 45 s (1 k-point for the optics, 81 empty bands) and 2.8 h (131 empty bands) on 16 vCPUs (AMD EPYC).", "Together these used 48 vCPU-hours."]}}